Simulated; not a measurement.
{"formula": "RhPt6Cu", "space_group": "C2/m", "property": "magnetic ground state among collinear orders", "method": {"name": "r²SCAN", "program": "dft", "known_error": "On metals with no moment on V to Ni or in an f shell in our tests, it told rightly whether a magnet has a net moment or is an antiferromagnet in 4 of 7, gave moments to 7 of 18 that have no magnetic order, and made weak magnets' moments several times too large. Its competing phases and elements may have used any of our builds. Put on one zero, their energies agreed within 0.13 meV per atom in nine of ten, but about one magnetic run in fifty ended in another state."}, "notes": ["The moments are spins alone, and a site's is that within a sphere whose radius is about 0.4 of its atom's shortest bond.", "A label such as Pt1 counts that element's sites, in the structure's order.", "The values with spin–orbit coupling rest on a further run, with no atom moved and the spins started along c. All the others leave it out.", "The magnetic orders were compared without spin–orbit coupling, which is strong on Rh, and can change which is lowest.", "r²SCAN can give a metal moments that are too large, or that the real one lacks, and can choose the wrong order."], "caution": "Some of these results are doubtful; see the notes after them.", "values": {"magnetic_order": "ferromagnetic", "kind_of_order_is_decided_in_this_method": true, "net_moment_μB_per_formula_unit": 2.27, "magnetisation_T": 0.22, "site_moments_μB": {"Rh": 0.79, "Pt1": 0.23, "Pt2": 0.23, "Pt3": 0.29, "Cu": 0.04}, "spin_polarisation_at_fermi_level_percent": -7, "with_spin_orbit": {"sizes_of_spin_moments_μB": {"Rh": 0.56, "Pt": 0.12}, "net_spin_moment_μB_per_formula_unit": 1.25}, "without_it_on_the_same_k_points": {"sizes_of_spin_moments_μB": {"Rh": 0.74, "Pt": 0.21}, "net_spin_moment_μB_per_formula_unit": 1.95}, "list_of_orders": [{"order": "parallel spins", "energy_meV_per_magnetic_atom": 0}, {"order": "spins opposed in all of the Pt3–Pt3 pairs at 3.85 Å, none of the Rh–Rh pairs at 3.89 Å, none at 4.77 Å and half at 7.28 Å (0.6 μB on Rh and 0.2 μB on Pt)", "energy_meV_per_magnetic_atom": 15.7}, {"order": "spins opposed in none of the Rh–Rh pairs at 3.89 Å, all at 4.77 Å and half at 7.28 Å (0.4 μB on Rh and 0.1 μB on Pt)", "energy_meV_per_magnetic_atom": 25}]}, "structure": {"cell": {"a": 8.712, "b": 3.889, "c": 7.772, "beta": 116.6}, "sites": [["Rh", "2a", 0, 0, 0], ["Pt", "4i", 0.2479, 0, 0.8709], ["Pt", "4i", 0.2501, 0, 0.378], ["Pt", "4i", 0.4993, 0, 0.2521], ["Cu", "2c", 0, 0, 0.5]], "relaxed_in": "r²SCAN", "starting_structure": "a calculated one from the Alexandria database"}, "ground_state": {"method": "r²SCAN", "program": "dft", "energy_above_hull_meV_per_atom": 28}, "notes_on_the_results": {"notes": ["By their coarse meshes of k-points, the list's energies can be several meV off.", "The polarisation is averaged over about 0.1 eV, and is negative since it favours the minority spin.", "This is the lowest state found from 14 collinear starts. The list's distances and energies, per Rh, are from rougher runs with fewer k-points, on the structure relaxed from parallel spins. With the two compared states relaxed and with the full k-points, the best other state lies 20 meV per Rh higher. The list leaves out further states, from +37 up."]}}